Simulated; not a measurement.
{"formula": "TlGdMo2O8", "space_group": "P-3m1", "property": "electric field gradients and quadrupole couplings", "method": {"name": "r²SCAN", "program": "dft", "known_error": "In our tests on 74 crystals, none a known magnet or with a U, 83 quadrupole couplings lay typically 10% from the measured ones, but small ones can be far off, and in four salts with nearly degenerate d orbitals Fe's Mössbauer splittings were mostly 1.6 to 3 times too large."}, "notes": ["The gradients are for atoms at rest. Vzz is the tensor's principal value of largest size. A coupling is the size of eQVzz/h, for the isotope's tabulated quadrupole moment Q (Stone, IAEA, INDC(NDS)-0833, 2021). A site's number counts its element's sites in the structure's order.", "Spin–orbit coupling is left out, which can move the gradients at and beside Tl and Gd. In our tests it moved some heavy elements' by next to nothing, and Bi's in Bi₂Se₃ by over half.", "The gradient at Gd is less sure than the known error says: in our tests on three metals, Gd's was 0.4 to 1.6 times the measured one.", "We haven't compared a gradient at Tl with measurement, so the known error doesn't cover it.", "The gradients are those of the magnetic state, whose order, uneven filling of the orbitals or slight distortion can give a site a gradient or an asymmetry that the structure's symmetry forbids. Where it makes a site's atoms differ, the largest is given. An NQR line leaves out the hyperfine field of that order, which would split it.", "The remaining notes are on the crystal's structure and ground state.", "In a wide-gap oxide of Ti, V, Nb, Ta, Mo or W, the gap in r²SCAN is typically 0 to 15% below the measured edge of absorption, by our tests.", "r²SCAN can choose the wrong magnetic order, or give one to a crystal that really has none."], "caution": "The crystal's structure or ground state is in some doubt; see the notes after the results.", "structure": {"cell": {"a": 6.015, "c": 7.584}, "sites": [["Tl", "1a", 0, 0, 0], ["Gd", "1b", 0, 0, 0.5], ["Mo", "2d", "1/3", "2/3", 0.2359], ["O", "2d", "1/3", "2/3", 1.0091], ["O", "6i", 0.1716, 0.8284, 0.3128]], "relaxed_in": "r²SCAN", "starting_structure": "a calculated one from the Open Quantum Materials Database"}, "values": {"sites": {"Tl": {"Vzz_1e21_V_per_m2": -10.6, "asymmetry": 0.0}, "Gd": {"Vzz_1e21_V_per_m2": -9.53, "asymmetry": 0.0, "isotope": "155Gd", "quadrupole_coupling_size_MHz": 293, "highest_NQR_line_MHz": 146}, "Mo": {"Vzz_1e21_V_per_m2": 0.79, "asymmetry": 0.0, "isotope": "95Mo", "quadrupole_coupling_size_MHz": 0.418, "highest_NQR_line_MHz": 0.125}, "O1": {"Vzz_1e21_V_per_m2": 0.153, "asymmetry": 0.0, "Vzz_axis": "along c (towards a neighbouring Mo)", "isotope": "17O", "quadrupole_coupling_size_MHz": 0.095, "highest_NQR_line_MHz": 0.028}, "O2": {"Vzz_1e21_V_per_m2": 2.34, "asymmetry": 0.27, "Vzz_axis": "towards a neighbouring Mo", "isotope": "17O", "quadrupole_coupling_size_MHz": 1.45, "highest_NQR_line_MHz": 0.428}}}, "ground_state": {"method": "r²SCAN", "program": "dft", "energy_above_hull_meV_per_atom": 39, "magnetic_order": "ferromagnetic", "kind_of_order_is_decided_in_this_method": false}, "notes_on_the_results": {"notes": ["By Löwdin's projections, O1's p orbital along the axis of Vzz holds 1.53 electrons, and the two across it 1.59 each on average; O2's p orbital along the axis of Vzz holds 1.55 electrons, and the two across it 1.66 each on average. These counts move charge from anions to cations, so they compare only between sites with like neighbours, and to about 0.03 electron. In our tests an imbalance of under 0.2 electron followed the gradient poorly.", "The remaining notes are on the crystal's structure and ground state.", "The crystal lies 39 meV per atom above another structure of this formula, one from the Materials Project in space group Pbcn.", "The magnetic order is undecided, since the lowest states are too close to rank with confidence.", "The gap depends on the order: in r²SCAN and on the same k-points, another state, with opposed spins and no net moment, has a gap that is 0.08 eV wider."]}, "run_times": {"this_property": ["r²SCAN single point with electric field gradients (12 atoms, 144 k-points, spin-polarised): 80 s on 4 vCPUs (Intel Xeon).", "r²SCAN single point (12 atoms, 144 k-points, spin-polarised): 77 s on 4 vCPUs (Intel Xeon).", "Together these used 10 vCPU-minutes."]}}